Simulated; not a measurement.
{"formula": "Pb2EuS3", "space_group": "P-3m1", "property": "orbital make-up of the electronic states", "method": {"name": "r²SCAN+rVV10, with Löwdin's projections of the states", "program": "our DFT code", "known_error": "In our tests on 61 crystals, our DFT code and VASP agreed within 0.05 eV on a centre and 1 point on a share nine times in ten, but another choice of orbitals often changes a share by 10 to 60% of itself, and typically moves a centre by 0.1 eV, or by 0.3 for an early metal's d and 0.7 for a metal's p."}, "notes": ["Our DFT code projects the states on free atoms' orbitals, made orthogonal by Löwdin's method, and our own script averages over energy, so counts and shares are approximate.", "A shell's centre is the mean energy of the middle 80% of its filled states, over all its element's atoms, and its marks are the means around their 10% and 90% points. Its count includes its share of the bonds, so a formally empty shell has one too.", "Energies are from the Fermi level, and states are counted down to −12 eV, or −17 for Pb 6s, Pb 6p, Eu 5d and S 3p. A shell may have gaps between its marks, so its centre is a mean and needn't be a level. Weight in a distant band can pull a mark far out, and the centre too.", "Densities of states are of both spins, and are converged to about 5%, except beside narrow peaks and in dips. Those at the Fermi level are averaged over about 0.1 eV, so beside a steep edge they take in its tail.", "The rest of the states lies in shells that aren't named, such as most elements' outer s, or in no orbital, as between the atoms. Most metals' empty p shells aren't projected on, so their neighbours' counts and shares take in part of that weight.", "The d shell of Eu is wide enough to take in part of the neighbours' states, so its weight in the filled states and at the Fermi level can be too high.", "These states are calculated without spin–orbit coupling, which would split Eu 4f and Pb 6p.", "The remaining notes are on the crystal's structure and ground state.", "r²SCAN can make the volume of a compound of divalent Eu 5% too small."], "caution": "Some of these results are doubtful; see the notes after them.", "structure": {"cell": {"a": 4.191, "c": 10.284}, "sites": [["Pb", "2d", "1/3", "2/3", 0.3322], ["Eu", "1a", 0, 0, 0], ["S", "1b", 0, 0, 0.5], ["S", "2d", "1/3", "2/3", 0.8407]], "relaxed_in": "r²SCAN+rVV10", "starting_structure": "a calculated one from the Open Quantum Materials Database"}, "values": {"filled_shells": {"Pb 6s": {"electrons_per_atom": 1.9, "centre_eV": -8.51, "lower_mark_eV": -10.7, "upper_mark_eV": -2.6}, "Pb 6p": {"electrons_per_atom": 1.5, "centre_eV": null, "lower_mark_eV": null, "upper_mark_eV": -3.2}, "Eu 5d": {"electrons_per_atom": 1.4, "centre_eV": null, "lower_mark_eV": null, "upper_mark_eV": -2.4}, "Eu 4f": {"electrons_per_atom": 6.9, "centre_eV": -0.2, "lower_mark_eV": -0.3, "upper_mark_eV": -0.1}, "S 3p": {"electrons_per_atom": 4.7, "centre_eV": -3.89, "lower_mark_eV": -6.0, "upper_mark_eV": -2.5}}, "states_at_the_fermi_level_per_eV_per_atom": 0.06, "mean_states_per_eV_per_atom_in_ranges_from_the_fermi_level": {"−1.5 to 0 eV": 0.78, "−0.3 to 0 eV": 3.88, "0 to 0.3 eV": 0.019, "0 to 1.5 eV": 0.34}, "shares_at_the_fermi_level_percent": {"Eu 4f": 94, "S 3p": 2, "Pb 6p": 2, "Eu 5d": 1, "the rest": 1}, "states_at_the_fermi_level_per_eV_per_atom_of_its_element": {"Pb 6s": 0.0, "Pb 6p": 0.003, "Eu 5d": 0.003, "Eu 4f": 0.34, "S 3p": 0.003}}, "ground_state": {"method": "r²SCAN+rVV10", "program": "our DFT code", "energy_above_hull_meV_per_atom": 15, "magnetic_order": "ferromagnetic", "kind_of_order_is_decided_in_this_method": false}, "notes_on_the_results": {"notes": ["Part of Pb 6p lies far down, among the s bands, which pull its lower mark down to −13.8 eV, and can pull its centre too, which comes out at −5.61 eV, so neither is given as a value.", "Part of Eu 5d lies far down, among the s bands, which pull its lower mark down to −13.8 eV, and can pull its centre too, which comes out at −5.94 eV, so neither is given as a value.", "Averaged over about 0.1 eV, the curve that gives the ranges' means has 0.625 at its own Fermi level, so the figures at the Fermi level depend much on how the states are smeared and sampled.", "Within 1.5 eV of the Fermi level the density of states, per eV and atom and averaged over about 0.1 eV, is highest (4.86) at −0.20 eV. It stays above half of that from −0.33 to −0.08 eV. Unaveraged, it is under 0.002, as in a gap or a very light band, from about −1.52 to −0.32 eV.", "The remaining notes are on the crystal's structure and ground state.", "The magnetic order is undecided, since the lowest states are too close to rank with confidence.", "r²SCAN puts europium's filled 4f states too high, which often closes a gap, and then makes its magnetic order unreliable. In that functional the crystal's electrons nearly fill whole bands, so the real one may well be a semiconductor.", "r²SCAN+rVV10 can choose the wrong magnetic order in a metal."]}, "run_times": {"this_property": ["Our DFT code, r²SCAN+rVV10 single point with density of states (6 atoms, 400 k-points, 2,268-point k-mesh for the density of states, spin-polarised): 16 s on 16 vCPUs (AMD EPYC)."]}}